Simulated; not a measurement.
{"formula": "Mg2Ti3VS8", "space_group": "Cm", "property": "orbital make-up of the electronic states", "method": {"name": "r²SCAN, with Löwdin's projections of the states", "program": "our DFT code", "known_error": "In our tests on 61 crystals, our DFT code and VASP agreed within 0.05 eV on a centre and 1 point on a share nine times in ten, but another choice of orbitals often changes a share by 10 to 60% of itself, and typically moves a centre by 0.1 eV, or by 0.3 for an early metal's d and 0.7 for a metal's p."}, "notes": ["Our DFT code projects the states on free atoms' orbitals, made orthogonal by Löwdin's method, and our own script averages over energy, so counts and shares are approximate.", "A shell's centre is the mean energy of the middle 80% of its filled states, over all its element's atoms, and its marks are the means around their 10% and 90% points. Its count includes its share of the bonds, so a formally empty shell has one too.", "Energies are from the Fermi level, and states are counted down to −17 eV. A shell may have gaps between its marks, so its centre is a mean and needn't be a level. Weight in a distant band can pull a mark far out, and the centre too.", "Densities of states are of both spins, and are converged to about 5%, except beside narrow peaks and in dips. Those at the Fermi level are averaged over about 0.1 eV, so beside a steep edge they take in its tail.", "The rest of the states lies in shells that aren't named, such as most elements' outer s, or in no orbital, as between the atoms. Most metals' empty p shells aren't projected on, so their neighbours' counts and shares take in part of that weight.", "The remaining notes are on the crystal's structure and ground state.", "Without a U, r²SCAN can turn an insulating sulfide or selenide with moments into a metal, as r²SCAN did GaV₄S₈ in our tests, though most such metals had no gap in HSE06 either.", "r²SCAN can give a metal moments that are too large, or that the real one lacks, and can choose the wrong order."], "structure": {"cell": {"a": 12.583, "b": 7.287, "c": 7.328, "beta": 125.25}, "sites": [["Mg", "2a", 0, 0, 0], ["Mg", "2a", 0.2491, 0, 0.7451], ["Ti", "2a", 0.6102, 0, 0.3857], ["Ti", "4b", 0.3577, 0.2641, 0.36], ["V", "2a", 0.6198, 0, 0.8675], ["S", "2a", 0.3686, 0, 0.1481], ["S", "2a", 0.3763, 0, 0.5974], ["S", "2a", 0.8543, 0, 0.5979], ["S", "2a", 0.8608, 0, 0.1267], ["S", "4b", 0.1031, 0.261, 0.6096], ["S", "4b", 0.1216, 0.2791, 0.1304]], "relaxed_in": "r²SCAN", "starting_structure": "a calculated one from the Materials Project"}, "values": {"filled_shells": {"Ti 3d": {"electrons_per_atom": 2.6, "centre_eV": -3.08, "lower_mark_eV": null, "upper_mark_eV": -0.3}, "V 3d": {"electrons_per_atom": 3.7, "centre_eV": -1.63, "lower_mark_eV": -5.0, "upper_mark_eV": -0.3}, "S 3p": {"electrons_per_atom": 4.9, "centre_eV": -3.79, "lower_mark_eV": -5.4, "upper_mark_eV": -2.2}}, "states_at_the_fermi_level_per_eV_per_atom": 0.19, "mean_states_per_eV_per_atom_in_ranges_from_the_fermi_level": {"−1.5 to 0 eV": 0.24, "−0.3 to 0 eV": 0.33, "0 to 0.3 eV": 0.18, "0 to 1.5 eV": 0.61}, "shares_at_the_fermi_level_percent": {"Ti 3d": 74, "S 3p": 13, "V 3d": 9, "the rest": 4}, "states_at_the_fermi_level_per_eV_per_atom_of_its_element": {"Ti 3d": 0.66, "V 3d": 0.23, "S 3p": 0.045}}, "ground_state": {"method": "r²SCAN", "program": "our DFT code", "energy_above_hull_meV_per_atom": 57, "magnetic_order": "ferromagnetic"}, "notes_on_the_results": {"notes": ["Part of Ti 3d lies far down, among the s bands, which pull its lower mark down to −7.7 eV, so that isn't given as a value.", "Within 1.5 eV of the Fermi level the density of states, per eV and atom and averaged over about 0.1 eV, is highest (1.15) at +0.90 eV. It stays above half of that from +0.43 to +1.33 eV. Unaveraged, it is under 0.002, as in a gap or a very light band, from about −1.47 to −1.02 eV.", "The remaining notes are on the crystal's structure and ground state.", "The crystal's relaxation began in space group R-3m with 14 atoms in the primitive cell, and didn't keep that symmetry."]}, "run_times": {"this_property": ["Our DFT code, r²SCAN single point with density of states (28 atoms, 108 k-points, 726-point k-mesh for the density of states, spin-polarised): 17 min on 16 vCPUs (Intel Xeon)."]}}